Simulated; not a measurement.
{"step": "SiH2F* → SiH2* + F*", "face": "Mo₃Si(110)", "about": "Part of a network of reactions for the thermal atomic layer deposition of Mo3Si on itself. The slab was cut from the crystal at rev-vdW-DF2's lattice (a = 4.891 Å), and is 6.7 Å thick, with its lowest 44% of atoms held and Si outermost. In rev-vdW-DF2 it had the lowest surface energy of 15 endings of 5 low-index faces that aren't polar, each in its smallest cell, at chemical potentials midway between those of the film's equilibria with its two neighbouring solids. In rev-vdW-DF2's tests of this slab with Cl, CO and an adatom, a finer k-mesh than the energies' moved an energy of adsorption by up to 0.008 eV (0.5%), a wider cell (where the site was the same) by 0.005 eV (0.3%), and more held layers by 0.05 eV (3.1%), where the percentages are of those energies' mean size.", "method": "Plane-wave PAW DFT in our DFT code. rev-vdW-DF2 made the structures and vibrations, from starts that learned potentials proposed, and r²SCAN+rVV10, optB88-vdW and RPBE are single points on those structures. optB88-vdW is close kin to rev-vdW-DF2, so their agreement shows little, and RPBE has no dispersion, so it binds large fragments too weakly. A star marks what is adsorbed. Each fragment is alone in its cell on a clean face, where a film that grows is crowded and rough. Energies are electronic, with no zero-point energy unless they say so. The slab is Mo48Si24, with its lowest 32 atoms held, in a cell of 1.35 nm² by 22.5 Å, with a dipole correction. Its k-mesh is 2×2 shifted for structures and 3×3 shifted for energies, which are extrapolated from a Gaussian smearing of 0.2 eV. Each energy had a search for lower electronic states. rev-vdW-DF2's also tested for a magnet, and the other methods have spin only where it found one. Wavenumbers are with the slab held still, so by the reduced mass the stretch of a bond to one of its atoms is too low, by up to about half where that atom is much the lighter. Reactants and products are each at their lowest found, and apart, from runs that aren't among those timed here. Atoms count as bonded within 1.22 times the sum of their covalent radii plus 0.1 Å, and hollows of different stacking aren't told apart.", "search": "The learned potential PET-MAD began 18 scans and 40 guesses with the bonds half made, and refined the lowest, which it also tried at 24 other places. Another learned potential climbed from 32 copies of the lowest tops. DFT tried 2 of the lowest paths, and a lower one may exist. Moves between sites and conformers are taken to be faster than the step. One calculator jumped between all these structures, which is the likely cause of any warning on its trajectory's energy.", "known_errors": ["Against 15 barriers of small molecules on Ru, Rh, Ir and NiAl, derived from measurements (three are those of functionals that match molecular beams, one of them RPBE), the mean absolute error was 0.41 eV (46% of the mean size) in rev-vdW-DF2, 0.50 (55%) in r²SCAN+rVV10, 0.35 (39%) in optB88-vdW and 0.16 (18%) in RPBE. On average rev-vdW-DF2 put the 7 from the gas 0.56 eV (77%) too low, the 5 splittings on the surface 0.29 eV (31%) too low and the 3 recombinations 0.28 eV (22%) too high. In rev-vdW-DF2, 29 differences between them of over 0.2 eV (0.87 on average) were 58% off, and 86% had the right sign. So rev-vdW-DF2 missed our pass mark (0.2 eV and 25%, with differences under 50% off and 85% right in sign). RPBE met it. Trends between faces are barely tested. No measured case had a halogen, a precursor or a large ligand, or was on Mo or a silicide.", "A random 162 steps were searched again on PET-MAD alone, about three times as hard and from another seed. In rev-vdW-DF2 its top was over 0.1 eV lower (about 14% of a typical barrier) in 24, and that much higher in 11. Only 10 of the lower ones were converged saddles that lead to the products, and those were at most 0.5 eV lower.", "As a test of the program alone, VASP made r²SCAN+rVV10 single points on the same structures for 1099 steps of smaller fragments without spin. Its barriers differed from our DFT code's by a mean 0.004 eV (0.6% of their mean size), and by at most 0.03."], "outcome": "The top is a saddle that was converged on DFT's forces, with a negative curvature along its mode. DFT relaxations from its two sides gave the structures before and after it. Those could stop at 0.05 eV/Å, so either may be a shelf and no true minimum.", "top_above_the_reactants_eV": {"rev-vdW-DF2": 0.36, "r²SCAN+rVV10": 0.36, "optB88-vdW": 0.4, "RPBE": 0.43, "range": "0.07 eV, 18% of their mean size (0.04 eV without RPBE)"}, "reaction_energy_eV": {"rev-vdW-DF2": 0.04, "r²SCAN+rVV10": 0.04, "optB88-vdW": 0.06, "RPBE": 0.05, "range": "0.02 eV, of values near zero (0.02 eV without RPBE)", "signs": "agree"}, "rates": {"about": "By transition-state theory, at kT/h over the highest in free energy of the top and the two sides, with no tunnelling, diffusion or count of equivalent paths. Where two fragments meet, a constant is per site, and is to be multiplied by both coverages. The adsorbate's atoms vibrate harmonically on a rigid slab, with imaginary modes and those under 50 cm⁻¹ raised to that, which understates the entropy of what is loosely bound.", "°C": [200, 300, 400], "forward": {"rev-vdW-DF2_zero_point_change_to_the_top_eV": -0.03, "rev-vdW-DF2_prefactor_over_the_top_at_300_°C_per_s": "2.4e+12", "log10_rate_constant_per_s": {"rev-vdW-DF2": [8.8, 9.4, 9.9], "r²SCAN+rVV10": [8.8, 9.4, 9.9], "optB88-vdW": [8.4, 9.1, 9.6], "RPBE": [8.1, 8.8, 9.4], "range": [0.7, 0.6, 0.5], "range_without_RPBE": [0.4, 0.3, 0.3]}}, "backward": {"rev-vdW-DF2_zero_point_change_to_the_top_eV": 0.01, "rev-vdW-DF2_prefactor_over_the_top_at_300_°C_per_s": "2.0e+12", "log10_rate_constant_per_s": {"rev-vdW-DF2": [8.8, 9.4, 9.9], "r²SCAN+rVV10": [8.8, 9.4, 9.8], "optB88-vdW": [8.6, 9.3, 9.7], "RPBE": [8.2, 8.9, 9.4], "range": [0.6, 0.5, 0.5], "range_without_RPBE": [0.2, 0.1, 0.2]}}}, "in_rev-vdW-DF2": {"apart": {"SiH2F*": "Si to 2 Mo and 2 Si; H to 1 Mo", "F*": "F to 1 Si", "SiH2*": "Si to 2 Mo and 2 Si; H to 1 Mo"}, "along_the_path": {"before": {"eV_against_the_top_on_the_structures_mesh": -0.33, "parting_F1–Si2_Å": 1.64, "bonded": "Si to 2 Mo and 2 Si; H to 1 Mo"}, "top": {"eV_against_the_top_on_the_structures_mesh": 0.0, "parting_F1–Si2_Å": 2.01, "bonded": "F to 1 Si; Si to 2 Mo and 2 Si; H to 1 Mo"}, "after": {"eV_against_the_top_on_the_structures_mesh": -0.18, "parting_F1–Si2_Å": 2.86, "bonded": "F to 1 Si; Si to 2 Mo and 2 Si; H to 1 Mo"}}, "at_the_top": {"bonds_to_the_slab_Å": {"F1–Si(s)": [1.84], "Si2–Mo(s)": [2.45, 2.62], "Si2–Si(s)": [2.59, 2.63], "H3–Mo(s)": [1.83]}, "own_bonds_Å": {"F1–Si2": 2.01, "Si2–H3": 1.69, "Si2–H4": 1.49}, "bader_charge_e": -0.73, "bader_charges_e": {"F1": -0.89, "Si2": 1.31, "H3": -0.54, "H4": -0.6}, "work_function_eV": {"clean": 4.7, "with_it": 4.7}, "d_band_centre_of_the_bonded_atoms_when_clean_eV": -0.28, "largest_move_of_a_slab_atom_Å": 0.12, "wavenumbers_cm-1": "121i 151 168 216 332 404 570 644 675 1208 1524 2138", "structure_Å": "F1 0.00 0.00 1.85; Si2 0.14 1.97 1.50; H3 -1.54 1.95 1.34; H4 0.05 2.34 2.95; Si(s) 0.08 -0.16 0.02; Mo(s) -1.55 1.88 -0.49; Mo(s) 1.55 2.09 -0.49; Si(s) -0.01 4.13 0.00"}}, "run_times": ["a search for a fragment's poses with the learned potential PET-MAD (76 atoms): 112 s on 16 vCPUs (AMD EPYC).", "a search for a step's saddles with the learned potential PET-MAD (76 atoms): 555 s on 16 vCPUs (AMD EPYC).", "rev-vdW-DF2 search for a saddle and its ends in our DFT code, with the learned potential PET-MAD choosing the steps (76 atoms): 530 s on 16 vCPUs (AMD EPYC).", "rev-vdW-DF2 relaxation of a slab in our DFT code (72 atoms): 31 s on 16 vCPUs (AMD EPYC).", "rev-vdW-DF2 single point on a slab in our DFT code, with a search for lower electronic states, 3 runs (72 to 76 atoms): 19 to 409 s each on 16 vCPUs (AMD EPYC).", "r²SCAN+rVV10 single point on a slab in our DFT code, with a search for lower electronic states, 2 runs (72 to 76 atoms): 95 to 165 s each on 16 vCPUs (AMD EPYC).", "optB88-vdW single point on a slab in our DFT code, with a search for lower electronic states, 2 runs (72 to 76 atoms): 30 to 72 s each on 16 vCPUs (AMD EPYC).", "RPBE single point on a slab in our DFT code, with a search for lower electronic states, 2 runs (72 to 76 atoms): 39 to 55 s each on 16 vCPUs (AMD EPYC).", "searches for saddles and their ends with a learned potential, and not DFT (76 atoms): 16 s on one shared H100.", "rev-vdW-DF2 force constants of an adsorbate by finite differences in our DFT code (76 atoms): 397 s on 16 vCPUs (AMD EPYC)."]}